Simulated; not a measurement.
{"formula": "Nb12VSn3", "space_group": "Pmmm", "property": "magnetic ground state among collinear orders", "method": {"name": "r²SCAN", "program": "dft", "known_error": "On metals of V to Ni other than oxides and halides in our tests, it told rightly whether a magnet has a net moment or is an antiferromagnet in 82 of 96, made strong magnets' net moments 14% too large on average, and gave moments to 13 of 22 that have no magnetic order. Its competing phases and elements may have used any of our builds. Put on one zero, their energies agreed within 0.13 meV per atom in nine of ten, but about one magnetic run in fifty ended in another state."}, "notes": ["The moments are spins alone, and a site's is that within a sphere whose radius is about 0.4 of its atom's shortest bond.", "A label such as Nb1 counts that element's sites, in the structure's order.", "The values with spin–orbit coupling rest on a further run, with no atom moved and the spins started along c. All the others leave it out.", "Moments that are too large can reverse the polarisation's sign, as they do in iron.", "In our tests r²SCAN made most magnetic metals' net moments too large, a few by over half. A weak moment can be several times too large, and even a large one may not be real."], "caution": "Some of these results are doubtful; see the notes after them.", "structure": {"cell": {"a": 5.261, "b": 5.28, "c": 10.53}, "sites": [["Nb", "2i", 0.2605, 0, 0], ["Nb", "2j", 0.2486, 0, 0.5], ["Nb", "2r", 0, 0.5, 0.1178], ["Nb", "2r", 0, 0.5, 0.3717], ["Nb", "4v", 0.5, 0.258, 0.2421], ["V", "1f", 0.5, 0.5, 0], ["Sn", "1h", 0.5, 0.5, 0.5], ["Sn", "2q", 0, 0, 0.2495]], "relaxed_in": "r²SCAN", "starting_structure": "a calculated one from the Alexandria database"}, "values": {"magnetic_order": "ferrimagnetic", "kind_of_order_is_decided_in_this_method": true, "net_moment_μB_per_formula_unit": 0.17, "magnetisation_T": 0.007, "site_moments_μB": {"Nb1": -0.05, "Nb3": -0.05, "Nb5": -0.06, "V": 0.86}, "spin_polarisation_at_fermi_level_percent": -4, "with_spin_orbit": {"sizes_of_spin_moments_μB": {"V": 0.87}, "net_spin_moment_μB_per_formula_unit": 0.09}, "without_it_on_the_same_k_points": {"sizes_of_spin_moments_μB": {"V": 0.87}, "net_spin_moment_μB_per_formula_unit": 0.08}, "list_of_orders": [{"order": "parallel spins on V", "energy_meV_per_magnetic_atom": 0}, {"order": "spins opposed in none of the V–V pairs at 5.28 Å and all at 10.53 Å", "energy_meV_per_magnetic_atom": 11.0}, {"order": "spins opposed in all of the V–V pairs at 5.28 Å and none at 10.53 Å (0.3 μB on V)", "energy_meV_per_magnetic_atom": 12.5}, {"order": "no moments", "energy_meV_per_magnetic_atom": 13.3}]}, "ground_state": {"method": "r²SCAN", "program": "dft", "energy_above_hull_meV_per_atom": 0}, "notes_on_the_results": {"notes": ["By their coarse meshes of k-points, the list's energies can be several meV off.", "The polarisation is averaged over about 0.1 eV, and is negative since it favours the minority spin.", "The sites' moments are largely cancelled by an opposed spin that is spread over the other atoms and between them.", "This is the lowest state found from ten collinear starts. The list's distances and energies, per V, are from rougher runs with fewer k-points, on the structure relaxed from parallel spins. With the full k-points, and relaxed only where that promised a gain, the best other state whose large spins aren't parallel lies 10.9 meV per V higher."]}}